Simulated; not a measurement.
{"property": "core-level binding energies and their shifts (XPS)", "surface": "Si(100)-(2×1), with one F on each dimer atom", "species": "CO2 (carbon dioxide), after a reaction on the surface. 1 of its O is bonded to 1 Si of the surface; its C is bonded to 1 Si of the surface. It has gone into one of the slab's bonds. Within the slab 1 Si–Si bond opened.", "structure_from": "r²SCAN+rVV10 in our DFT code relaxed it, after a search with a learned potential. That search was for the whole adsorbate and met this product on the way, so other products may lie lower, and the barrier to it wasn't calculated. In that functional it lies at -0.68 eV from the clean slab and the free adsorbate.", "series": ["Core levels of the products of the adsorption of oxidants on Si(100)-(2×1), with one F on each dimer atom, changing the oxidant", "Core levels of the products of the adsorption of CO2 on Si(100), changing how the surface is ended"], "slab": "The slab was cut from the bulk crystal, with 7 atomic layers and an H-capped back. The lowest 2 layers and their H are held. Here its cell has 56 Si, 16 H, 8 F, 2 O and C in all, on 1.18 nm², which makes 0.85 of the added species per nm².", "definition": "A binding energy is the energy that takes one electron out of that atom's core shell, with the other electrons relaxed and the nuclei held, as in the main line of an X-ray photoelectron spectrum (XPS). It counts from the clean face's vacuum level, with the substrate's own lines held where they are on the clean face, as spectra are aligned in practice. A measured spectrum counts from the sample's Fermi level, and so lies several eV lower, so it's the distances between the lines here, the substrate's included, that compare with one. A shift is this line less the other, so that a positive one is a higher binding energy. Its initial-state part is the change in the depth of the shell's Kohn–Sham level without a hole, and its final-state part is the rest, which is negative where the hole is better screened. Satellites, multiplets and vibrations are left out.", "method": "Plane-wave PAW DFT in VASP 6.6.1, in r²SCAN, HSE06 and PBEsol, all on that one structure, with a cutoff of 450 eV, real-space projectors, Gaussian smearing of 0.05 eV, a shifted 2×2 mesh, and the Coulomb kernel cut off across the vacuum. The PAW files are Si_GW, H, F, O and C. Each energy is the difference of two self-consistent total energies, with and without the hole (ΔSCF). The hole is spherical and has no spin, and the rest of the core is frozen. The runs have no spin. The electron leaves the slab. Our own classical correction turns the thin slab, with a hole in every cell, into a thick solid with one hole. It treats the hole as a charge in a layered dielectric (after Komsa and Pasquarello, Phys. Rev. Lett. 110, 095505, 2013), whose permittivity is the slab's own answer to a field in r²SCAN. With a hole the bands' fillings are held, with few or no empty bands, so VASP's warnings of too few bands and of their order are expected. The energy is minimised until a step gains under 3 meV, or for at most 16 steps (twice, if those still gain over 30), in PBEsol from the ground state's orbitals, and then in each other functional from the last one's. That aims at the state which grows out of the ground state, though where the hole pulls an empty level down, electrons can drift into it. HSE06 took one point of that mesh, plus r²SCAN's change from there to the whole mesh. Charges are Bader's, from critic2, and count the hole's own. They're only a rough guide to a shift, since a hole makes its atom's basin swell, and the border between two atoms of one element moves easily. So a species' gain of Bader electrons overstates what the hole draws from the slab, most of all where its atom is bonded to the surface. A bond here is a distance within about 0.4 Å of the sum of two covalent radii.", "scale": "The calculation gives only differences, so each functional is made to match one measured line of each element, which no shift depends on: O 1s at 539.9 eV in H2O gas (as given by Ozaki et al., 2016); C 1s at 290.84 eV in CH4 gas (as given by Wang and Chong, 2025); Si 2p3/2 at 107.1 eV in SiH4 gas (our estimate from the 107.3 eV that Ozaki et al., 2016 give for Si 2p, which we take for the doublet's centre).", "known_errors": "Our lab check was on bare and ended faces of Si, Ge, diamond and SiC, small organic molecules on Si and Ge, and bare III–V faces. r²SCAN missed 31 measured shifts between two lines of one element in one sample by 0.12 eV on average, or 25% of their mean size (HSE06 by 0.12 eV and PBEsol by 0.14 eV), and by 0.6 at most, and had the right sign in 24 of the 25 of 0.2 eV or more. It missed 6 distances between lines of unlike elements by 0.17 eV on average, or 0.06% (HSE06 by 0.16 eV and PBEsol by 0.24 eV), and by 0.3 at most. In a change of those from one species or surface to another it missed by 0.23 eV, or 25% of the changes' mean size. That met our own marks. On the molecules by which we chose the PAW files, r²SCAN's shifts differed on average from those of all-electron PySCF, whose whole core relaxes, by 0.03 eV for O (2%; 8 molecules; 0.05 eV in the final-state part alone), 0.05 eV for C (1%; 10 molecules; 0.03 eV in the final-state part alone) and 0.18 eV for Si (7%; 6 molecules; 0.11 eV in the final-state part alone). In tests on a few insulators and semiconductors, a line moved by 0.03 eV on average and 0.16 at most with the holes twice as far apart, at the same coverage (21 holes, in PBEsol); by 0.03 eV on average and 0.10 at most with a thicker slab (9 holes, in PBEsol); by 0.01 eV on average and 0.08 at most with a finer k-mesh (15 holes, in PBEsol); by 0.03 eV on average and 0.13 at most with a cutoff of 600 eV and exact projectors (9 holes, in r²SCAN). No shift of a surface species from a free molecule was checked against measurements, and such a one also has the error of the face's vacuum level. The lines are for this coverage, and include the field of the species in the other cells. In three PBEsol tests outside metals, a quarter of the coverage moved a line by 0.14 to 0.37 eV, or 14 to 27% of the species' change to the vacuum level. A line also depends on its structure: bonds 0.02 Å shorter moved one molecule's Hf 4f by 0.22 eV.", "substrate": {"about": "Its own lines are of a hole on one atom near the clean slab's middle, which is only 6 Å under its outermost atoms, moved by their initial-state shifts to the mean of that element's atoms there.", "binding_energy_eV": {"Si 2p3/2": {"r²SCAN": 105.54, "HSE06": 105.72, "PBEsol": 105.63}}, "standard_deviation_of_those_atoms'_levels_in_r²SCAN_eV": {"Si": 0.11}, "electronic_permittivity_in_the_slab's_middle_in_r²SCAN": 11.1, "change_of_the_vacuum_level_from_the_clean_face's_in_r²SCAN_eV": 0.3}, "lines": [{"line": "O 1s", "atom": "O1", "which_is": "O in CO2, bonded to C, and to Si of the surface", "atoms_like_it_with_itself": 1, "bond_lengths_ang": {"C": [1.37], "surface Si": [1.65]}, "height_over_the_clean_face's_outermost_heavy_atom_ang": -0.2, "binding_energy_eV": {"r²SCAN": 538.39, "HSE06": 538.39, "PBEsol": 538.38}, "shifts": [{"from": "free CO2's O bonded to C", "eV": {"r²SCAN": -3.06, "HSE06": -3.03, "PBEsol": -3.04}, "initial-state_part_in_r²SCAN_eV": 0.34, "final-state_part_in_r²SCAN_eV": -3.4}], "in_r²SCAN": {"bader_charge_without_and_with_the_hole_e": [-1.39, -0.81], "species'_gain_of_bader_electrons_with_the_hole": 0.36, "correction_for_the_hole's_images_already_included_eV": 2.55}}, {"line": "C 1s", "atom": "C2", "which_is": "C in CO2, bonded to 2 O, and to Si of the surface", "atoms_like_it_with_itself": 1, "bond_lengths_ang": {"O": [1.19, 1.37], "surface Si": [1.92]}, "height_over_the_clean_face's_outermost_heavy_atom_ang": 0.0, "doubt": "Its energy was slow to settle, probably as electrons drifted into a level that the hole pulls down. So every functional's value may include some or all of that transfer, and a measured line may be split, or lie higher. ", "binding_energy_eV": {"r²SCAN": 293.65, "HSE06": 293.97, "PBEsol": 293.52}, "shifts": [{"from": "free CO2's C bonded to 2 O", "eV": {"r²SCAN": -3.98, "HSE06": -3.94, "PBEsol": -3.86}, "initial-state_part_in_r²SCAN_eV": -0.02, "final-state_part_in_r²SCAN_eV": -3.96}], "in_r²SCAN": {"bader_charge_without_and_with_the_hole_e": [1.0, 0.28], "species'_gain_of_bader_electrons_with_the_hole": 0.54, "correction_for_the_hole's_images_already_included_eV": 2.53}}, {"line": "O 1s", "atom": "O3", "which_is": "O in CO2, bonded to C", "atoms_like_it_with_itself": 1, "bond_lengths_ang": {"C": [1.19]}, "height_over_the_clean_face's_outermost_heavy_atom_ang": 1.1, "doubt": "Its energy was slow to settle, probably as electrons drifted into a level that the hole pulls down. So every functional's value may include some or all of that transfer, and a measured line may be split, or lie higher. ", "binding_energy_eV": {"r²SCAN": 537.24, "HSE06": 537.3, "PBEsol": 537.23}, "shifts": [{"from": "free CO2's O bonded to C", "eV": {"r²SCAN": -4.21, "HSE06": -4.13, "PBEsol": -4.19}, "initial-state_part_in_r²SCAN_eV": -0.8, "final-state_part_in_r²SCAN_eV": -3.41}], "in_r²SCAN": {"bader_charge_without_and_with_the_hole_e": [-1.09, -0.65], "species'_gain_of_bader_electrons_with_the_hole": 0.47, "correction_for_the_hole's_images_already_included_eV": 2.64}}, {"line": "Si 2p3/2", "atom": "Si4", "which_is": "surface Si bonded to F and 2 Si, and to O of the species", "atoms_like_it_with_itself": 1, "bond_lengths_ang": {"F": [1.6], "Si": [2.35, 2.35], "species O": [1.65]}, "height_over_the_clean_face's_outermost_heavy_atom_ang": -1.4, "binding_energy_eV": {"r²SCAN": 107.59, "HSE06": 107.75, "PBEsol": 107.47}, "shifts": [{"from": "the substrate's own line", "eV": {"r²SCAN": 2.05, "HSE06": 2.03, "PBEsol": 1.84}, "initial-state_part_in_r²SCAN_eV": 1.21, "final-state_part_in_r²SCAN_eV": 0.84}], "in_r²SCAN": {"bader_charge_without_and_with_the_hole_e": [1.64, 0.9], "correction_for_the_hole's_images_already_included_eV": 2.36}}, {"line": "Si 2p3/2", "atom": "Si5", "which_is": "surface Si bonded to F and 2 Si, and to C of the species", "atoms_like_it_with_itself": 1, "bond_lengths_ang": {"F": [1.6], "Si": [2.35, 2.35], "species C": [1.92]}, "height_over_the_clean_face's_outermost_heavy_atom_ang": -1.4, "binding_energy_eV": {"r²SCAN": 106.99, "HSE06": 107.16, "PBEsol": 106.91}, "shifts": [{"from": "the substrate's own line", "eV": {"r²SCAN": 1.44, "HSE06": 1.44, "PBEsol": 1.27}, "initial-state_part_in_r²SCAN_eV": 0.77, "final-state_part_in_r²SCAN_eV": 0.67}], "in_r²SCAN": {"bader_charge_without_and_with_the_hole_e": [1.46, 0.44], "correction_for_the_hole's_images_already_included_eV": 2.37}}], "agreement_of_the_functionals": {"shifts_whose_sign_they_agree_on": 5, "shifts_whose_sign_they_disagree_on": 0, "their_mean_span": "0.12 eV, or 4% of the shifts' mean size"}, "clean_face's_top_atoms'_binding_energies_in_r²SCAN_eV": ["Si bonded to F and 3 Si, 1.5 Å deep: 106.64", "Si bonded to 4 Si, 2.7 Å deep: 105.44"], "structure": {"about": "In Å, with z along the outward normal. The atoms with lines are numbered, and the rest of the species and the slab's nearest atoms follow.", "cell_ang": [[10.872, 0.0, 0.0], [0.0, 10.872, 0.0], [0.0, 0.0, 22.0]], "atoms": ["O1 0.00 0.00 0.00", "C2 0.95 -0.95 0.26", "O3 1.24 -1.22 1.38", "Si4 -0.81 0.81 -1.18", "Si5 1.85 -1.86 -1.17", "F -1.80 1.79 -0.39", "F 2.86 -2.87 -0.45", "Si 0.56 2.19 -2.48", "Si 0.44 -3.19 -2.49", "Si 3.19 -0.44 -2.48", "Si -2.19 -0.57 -2.48"]}, "run_times": ["the ground state of a slab in VASP, in PBEsol and then r²SCAN, with its answer to a field (83 atoms): 542 s on 16 vCPUs (AMD EPYC).", "the ground state of a slab in VASP, in PBEsol and then r²SCAN and then HSE06 (83 atoms): 455 s on 16 vCPUs (AMD EPYC).", "a core hole of a slab in VASP, in PBEsol and then r²SCAN, 5 runs (83 atoms): 287 to 321 s each on 16 vCPUs (AMD EPYC).", "a core hole of a slab in VASP, in PBEsol and then r²SCAN and then HSE06, 5 runs (83 atoms): 341 to 623 s each on 16 vCPUs (AMD EPYC, Intel Xeon)."]}